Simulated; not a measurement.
{"formula": "Mn6FeSnN2", "space_group": "P4/mmm", "property": "Bader charges", "method": {"name": "r²SCAN, with Bader's analysis of the density", "program": "our DFT code", "known_error": "In our tests on over 100 crystals, our DFT code's and VASP's mean charges of an element differed by 0.01 e in the median, and by about 0.3 e at most, in perchlorates, where our DFT code's match a calculation with all the electrons."}, "notes": ["Sites are numbered by element in the order of the structure's list, and are given only where an element's atoms differ by 0.05 e or more.", "A Bader charge is not an oxidation state: in a salt it's usually smaller, and in an alloy it also counts how the atoms share the space.", "Our own script averages the atoms' charges, and gives any maximum of the density on a bond between two like atoms of a non-metal or metalloid to those atoms.", "Electrons between the atoms, as in an electride, count as an atom's unless the density has a maximum there.", "The values leave out spin–orbit coupling.", "The remaining notes are on the crystal's structure and ground state.", "r²SCAN can give a metal moments that are too large, or that the real one lacks, and can choose the wrong order.", "r²SCAN's large moments on Mn made several metals' volumes over 5% too large in our tests.", "r²SCAN puts the magnetic metals Cr, Fe and Co too low in energy beside many of their compounds, so this crystal's energy above the hull may be too high."], "values": {"mean_charges_e": {"Mn": 0.69, "Fe": -0.26, "Sn": -0.56, "N": -1.65}, "charges_of_unlike_sites_e": {"Mn1": 0.62, "Mn2": 0.74, "Mn3": 0.69}, "mean_basin_volumes_Å3": {"Mn": 11.8, "Fe": 15.7, "Sn": 22.8, "N": 9.9}}, "structure": {"cell": {"a": 4.027, "c": 7.948}, "sites": [["Mn", "1a", 0, 0, 0], ["Mn", "1b", 0, 0, 0.5], ["Mn", "4i", 0, 0.5, 0.2367], ["Fe", "1c", 0.5, 0.5, 0], ["Sn", "1d", 0.5, 0.5, 0.5], ["N", "2g", 0, 0, 0.2515]], "relaxed_in": "r²SCAN", "starting_structure": "a calculated one, made by putting other elements into a structure from the Materials Project or the Crystallography Open Database and relaxing it with the learned potential PET-OMat"}, "ground_state": {"method": "r²SCAN", "program": "our DFT code", "energy_above_hull_meV_per_atom": 23, "magnetic_order": "ferrimagnetic"}, "run_times": {"this_property": ["Our DFT code, r²SCAN single point with Bader charges (10 atoms, 648 k-points, spin-polarised): 79 s on 4 vCPUs (AMD EPYC)."]}}